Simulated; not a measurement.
{"formula": "YPS", "space_group": "Pnma", "property": "point defect", "of": {"defect": "Y vacancy", "site": ["Y", "4c", 0.0124, 0.25, 0.147]}, "method": {"name": "r²SCAN supercell at one k-point, searched from several starting structures in PBEsol, corrected for its size, and set against HSE06's band edges", "program": "VASP 6.6.1, with our DFT code for the band edges and the permittivity, and pydefect 0.10.1 for the correction"}, "notes": ["Two or more of the vacancy's holes can bond the anions around it in many ways, and the search began from few of those. In our tests on cations' vacancies a wider one lowered some states by over 1 eV, and changed the stable charges of 25 of 38, mostly by adding a positive one low in the gap. So at the charges that hold that many holes the energy may be too high, and a stable charge or a level may be missing or wrong."], "caution": "Some of these results are doubtful; see the notes after them.", "structure": {"cell": {"a": 5.378, "b": 5.335, "c": 16.744}, "sites": [["Y", "4c", 0.0124, 0.25, 0.147], ["Y", "4c", 0.4855, 0.25, 0.8619], ["P", "8d", 0.2043, 0.5386, 0.9972], ["S", "4c", 0.0089, 0.25, 0.3162], ["S", "4c", 0.4867, 0.25, 0.6888]], "relaxed_in": "r²SCAN", "starting_structure": "a calculated one from the Materials Project"}, "values": {"host_band_gap_eV": 0.9, "stable_charges": [0, -1, -3], "further_charges_may_be_stable": true, "transition_levels": [{"charges": "0/-1", "above_valence_band_eV": null, "below_conduction_band_eV": null}, {"charges": "-1/-3", "above_valence_band_eV": 0.8, "below_conduction_band_eV": 0.11}], "formation_energy_with_fermi_level_at_valence_band_top_eV": {"0": null, "-1": 3.34, "-3": 4.93}, "formation_energy_with_fermi_level_in_mid_gap_eV": 2.89, "growth_for_these_energies": {"favours_the_defect": "most", "chemical_potentials_from_elements_at_0_K_eV": {"Y": -4.2}, "in_equilibrium_with": ["elemental P", "solid Y₂S₃ (structure by analogy)"]}, "opposite_growth": {"chemical_potentials_from_elements_at_0_K_eV": {"Y": -3.52}, "in_equilibrium_with": ["solid YP from the Materials Project", "solid Y₂S₃ (structure by analogy)"], "adds_to_formation_energy_eV": 0.69}}, "ground_state": {"method": "r²SCAN", "program": "our DFT code", "energy_above_hull_meV_per_atom": 0, "magnetic_order": "none"}, "notes_on_the_results": {"notes": ["Charges from +3 to −3 were calculated, in a supercell of 96 atoms whose images lie 10.8 Å apart. There, at one mean-value k-point, away from Γ, VASP relaxed 16 defect structures with PBEsol, and then, with r²SCAN, the best at each charge that the defect held. A relaxation stops, often at its first step in the second functional, once it is predicted to gain under 4 meV more in the first or 8 meV in the second, and that gain is counted. One that runs out of steps may have up to 50 meV left. The size correction (after Kumagai and Oba) uses a static permittivity of 15.5 to 19.5 by axis, from our DFT code's perturbation theory with r²SCAN. That functional gives this crystal a direct gap of only 0.55 eV, so the permittivity is a rough one, from a coarse k-mesh that avoids the points of high symmetry. Of two sites it is on the one that is lowest at a charge of +1, by 0.35 eV in PBEsol. Its other charges were started only there, and on another site its levels may differ.", "Aligned by the mean electrostatic potential, HSE06's valence-band top lies 0.25 eV below r²SCAN's, and its conduction-band bottom 0.13 eV above r²SCAN's, whose gap is 0.52 eV with the supercell's settings. Unless it is said below, a deep level stays put while those edges move, so its depth changes by that edge's shift.", "The level (0/−1) isn't settled: at a charge of 0, the search for a trapped hole found only one that is spread over many atoms, whose depth this method can't give. The level (−1/−3) is where those two charges cross, but the charge −2 may be stable between them, since its hole might trap itself in so polar a crystal, and no distortion that would trap it was calculated. The charge of −1 may not be stable at all, since the state at a charge of −2 may lie lower. It isn't known whether the defect can turn positive.", "At a charge of −1, its 5 nearest S (at first 2.74 to 2.83 Å away) move about 0.05 Å outwards, and its 4 nearest P (at first 2.91 to 3.12 Å away) move by up to 0.1 Å outwards and 0.6 Å inwards. At a charge of −3, its 5 nearest S (at first 2.74 to 2.83 Å away) move about 0.05 Å outwards, and its 4 nearest P (at first 2.91 to 3.12 Å away) move by under 0.05 Å on average.", "These further numbers aren't settled. States at a charge of 0 and −2 aren't counted, since a carrier might trap itself more deeply. If they are counted, then by r²SCAN's own states, at +1, 0, −1, −2 and −3, (0/−1) lies 0.08 eV above the valence-band top, and the metastable (−2/−3) lies 0.29 eV below the conduction-band bottom. A carrier in a wide orbital is counted from its band edge there, and moves with it from r²SCAN to HSE06. The energy of so spread a hole depends on the cell. At its one k-point, the perfect crystal's highest filled level lies 0.12 eV below the valence-band top.", "These numbers aren't settled, and are only for information. With the Fermi level at the valence-band top, the formation energy came out at 3.30 eV or less at a charge of 0. A bound isn't a run's energy, but that of the next charge with a weakly bound carrier added.", "The level (−1/−3) lies inside r²SCAN's own conduction band, and would leave the gap if it moved with that edge to HSE06's. The level (−1/−3) lies so near the conduction-band bottom that the charge −3 may not be stable.", "The remaining notes are on the crystal's structure and ground state.", "At its size, the gap in r²SCAN is typically 20 to 40% too narrow, by our tests, and can be under half the real one."], "on_the_method": {"known_error": "This sort of defect wasn't checked systematically, but donors' levels deeper than 0.1 eV were 0.4 eV from measured ones on average, and anion vacancies' 0.6 eV; formation energies were 0.5 eV off for Schottky and Frenkel pairs, nearly all in halides, and a like calculation of neutral oxygen vacancies was 0.8 eV off."}}, "run_times": {"this_property": ["Our DFT code, r²SCAN single point (24 atoms, 18 k-points): 8 s on 4 vCPUs (AMD EPYC 9R45).", "Our DFT code, HSE06 single point with band energies (24 atoms, 36 k-points, bands at 3 k-points): 4.9 min on 32 vCPUs (Intel Xeon).", "Our DFT code, r²SCAN single point with band energies (24 atoms, 36 k-points, bands at 4 k-points): 21 s on 4 vCPUs (Intel Xeon).", "Our DFT code, r²SCAN DFPT permittivity and Born charges with their ground state (24 atoms, 18 k-points): 3.3 min on 16 vCPUs (Intel Xeon).", "Our DFT code, r²SCAN DFPT Γ-point phonons with their ground state (24 atoms, 18 k-points): 28 min on 16 vCPUs (Intel Xeon).", "pydefect, finite-size charge corrections, 22 runs: 2 to 4 s each on 4 vCPUs, summing to 58 s.", "Its runs, timed or not, include those on the perfect crystal, and any on an element, but not those behind its hull of competing phases."]}}